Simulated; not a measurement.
{"formula": "Y2O3", "space_group": "Ia-3", "property": "point defect", "of": {"defect": "P on Y's site", "site": ["Y", "24d", 0.2826, 0, 0.25]}, "method": {"name": "HSE06 supercell at one k-point, with the atoms relaxed from where r²SCAN left them after a search in PBEsol, and corrected for its size, with r²SCAN's changes of energy in a larger supercell of 160 atoms", "program": "VASP 6.6.1, with our DFT code for the band gap and the permittivities, and pydefect 0.10.1 for the correction", "known_error": "This sort of defect wasn't checked systematically, but donors' levels deeper than 0.1 eV were 0.3 eV from measured ones on average, and anion vacancies' 0.5 eV; those tests had no larger supercell and no relaxation in the hybrid. This method failed a later check on impurities of many sorts, though it would have passed without the cases in Ge. It missed 11 of 52 measured levels, and we allowed at most a fifth. With each missed one put at a band edge, it was off by 17% of the gap on average, and a guess of mid-gap by 24%. That leaves out 54 more, which it hadn't settled or hadn't been run for. Of the 33 in hosts other than Ge it missed 2, and was off by 9%, against that guess's 24%."}, "notes": ["Only the nearest neighbours are listed, so longer bonds may be left out. An element's sites are numbered in the order in which the structure lists them.", "The remaining notes are on the crystal's structure and ground state.", "The gap in r²SCAN is typically 20 to 30% too narrow, by our tests."], "caution": "Some of these results are doubtful; see the notes after them.", "values": {"host_band_gap_eV": 5.65, "stable_charges": [2, 0], "further_charges_may_be_stable": true, "transition_levels": [{"charges": "+2/0", "above_valence_band_eV": 3.78, "below_conduction_band_eV": 1.88}]}, "structure": {"cell": {"a": 10.61}, "sites": [["Y", "8a", 0, 0, 0], ["Y", "24d", 0.2826, 0, 0.25], ["O", "48e", 0.0983, 0.1408, 0.6299]], "relaxed_in": "r²SCAN", "starting_structure": "a measured one from the Crystallography Open Database"}, "ground_state": {"method": "r²SCAN", "program": "our DFT code", "energy_above_hull_meV_per_atom": 0, "magnetic_order": "none"}, "notes_on_the_results": {"notes": ["Charges from +2 to 0 were calculated, in a supercell of 80 atoms whose images lie 10.6 Å apart. There, at one mean-value k-point, away from Γ, VASP relaxed 25 defect structures with PBEsol, and then, with r²SCAN, the best at each charge that the defect held. A relaxation stops, often at its first step in the second functional, once it is predicted to gain under 4 meV more in the first or 8 meV in the second, and that gain is counted. One that runs out of steps may have up to 50 meV left. The size correction (after Kumagai and Oba) uses a static permittivity of 12.8. Each of two sites of Y had its own search through the charges. The numbers here are for the site Y2, on which the defect costs least in r²SCAN, to within 0.05 eV, at a charge of 0.", "VASP then relaxed the perfect cell and three of the defect's structures in HSE06, on the same lattice. The perfect cell's atoms moved by up to 0.01 Å, which gained 0.01 eV, and the defect's structures were given the same moves beforehand. The valence-band top is the perfect cell's highest level, moved by r²SCAN's step from its k-point to the true top, and the gap of 5.7 eV is HSE06's by our DFT code.", "With r²SCAN, VASP also relaxed the states that are stable or nearly so in a larger supercell, of 160 atoms whose images lie 15.0 Å apart, and corrected them likewise. That changed their energies by −0.01 eV at +2, +0.05 eV at +1 and +0.03 eV at 0. HSE06 wasn't run in that cell, and its energies at those charges are given the same changes.", "As the Fermi level rises through the gap, the defect's charge goes from +2 to 0. (+2/0) lies 3.78 eV above the valence-band top and 1.88 eV below the conduction-band bottom. It takes more than one electron at once (negative U), and there the charge +1 lies 0.98 eV higher. No negative state was found to be stable in the gap.", "Counting from the valence-band top, the study from r²SCAN's energies, in the same gap, has (+2/0) at 3.71 eV.", "At a charge of +2, it has 4 O at 1.57 Å, where Y had 6 O at 2.25 to 2.33 Å (of which 2 O are now 3.04 Å away), and lies 0.4 Å off the site, and 2 O atoms have moved 0.9 Å towards the defect's site. At a charge of 0, it has 3 O at 1.67 Å, where Y had 6 O at 2.25 to 2.33 Å (of which 3 O are now 2.92 to 3.24 Å away), and lies 0.5 Å off the site.", "The defect's own relaxation in HSE06 gained 0.05 eV at +2, 0.03 eV at +1 and 0.04 eV at 0.", "No run was made at a negative charge, since the search stops where PBEsol shows no level of the defect's own for more electrons, so such a state isn't ruled out.", "The levels on the other site are only for information, and are from r²SCAN's energies in the first supercell, counted from HSE06's valence-band top. On Y1 it costs 1.70 eV more in mid-gap, and has (+2/0) at 2.81 eV.", "HSE06 often makes so wide a gap too narrow, by a few tenths of an eV or, in the widest, by over 2 eV, so levels may lie further from one edge or both than is given, and one just inside the true gap may be missed.", "The functionals r²SCAN, HSE06 and DD-RSH-CAM agree that this defect can turn positive (a donor level), and that it is stable at a charge of +2 and 0. A level counts here however deep it is, and needn't dope the crystal. Further charges may be stable in each. The one level that can be compared is (+2/0): r²SCAN, HSE06 and DD-RSH-CAM put it 66%, 67% and 70% of the way up their gaps, and differ by 4% of the gap. These results aren't independent: each hybrid starts from r²SCAN's structures and spins and tries no other charge, and r²SCAN takes HSE06's band edges.", "Across a series of dopants on Y's site in this crystal, r²SCAN, HSE06 and DD-RSH-CAM mostly agree on the trend of the levels that all three give as values. Among 10 dopants, 11 pairs of those levels have the same charges and lie at least 5% of the gap apart in some functional, and all three put 9 of these pairs in the same order. That leaves out any level that one of them doesn't settle, on which they may agree less. On whether a dopant can turn positive, negative, both or neither anywhere in the gap, they agree for 6 of the 8 whose stable charges all three give.", "The remaining notes are on the crystal's structure and ground state.", "Only estimates put some other structures of this formula higher, so one may still be lower. They rest partly on a stored DFT result in ABINIT's r²SCAN, shifted by a fit to the scale of our DFT code's r²SCAN, and partly on structures that a learned potential relaxed, and DFT didn't."]}, "run_times": {"this_property": ["Our DFT code, r²SCAN single point (40 atoms, 3×3×3 k-mesh): 11 s on 4 vCPUs (Intel Xeon 6975P-C).", "Our DFT code, HSE06 single point with band energies (40 atoms, 2×2×2 k-mesh, bands at 2 k-points): 1.7 min on 16 vCPUs (AMD EPYC).", "Our DFT code, r²SCAN single point with band energies (40 atoms, 32 k-points, bands at 4 k-points): 79 s on 4 vCPUs (AMD EPYC 7R43).", "Our DFT code, r²SCAN DFPT Γ-point phonons, permittivity and Born charges with their ground state (40 atoms, 3×3×3 k-mesh, further k-points of its own for the field's response): 6 s on one H100 GPU.", "pydefect, finite-size charge corrections, 21 runs: 2 to 4 s each on 4 vCPUs, summing to 48 s.", "Its runs, timed or not, include those on the perfect crystal, and the semilocal search for the defect's structures."]}}